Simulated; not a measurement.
{"material": "amorphous La₂Si₂O₇", "defect": "As in place of Si", "method": "These results are calculated by density functional theory, in the hybrid HSE06 unless a key names another functional. The film is modelled by 6 periodic cells, with no surface, which were chosen from 8 for a low energy, a wide gap and few dangling bonds. First the learned potential PET-MAD-S 1.6 quenched them from the melt at about 70 K/ps, with springs to keep hot anions from pairing. r²SCAN then aged each by keeping whichever of over 100 local disturbances lowered it, and r²SCAN+rVV10 relaxed it to zero stress. Plain r²SCAN then relaxed its atoms once more. Each site is a random Si atom of a cell. The film only relaxes about the defect, and isn't melted or annealed with it, so an impurity that was there during growth may be bonded otherwise. Our plane-wave PAW DFT code relaxed each charge at fixed volume and spin, first in r²SCAN (500 eV) from distorted starts and from the neighbouring charges' structures, and then in HSE06 (450 eV) from the best of those, at Γ. Spin–orbit coupling and zero-point motion are left out. Charged cells have Kumagai and Oba's correction, and vertical levels that of Gake et al., both in our own code, with the film's dielectric constants from perturbation theory in r²SCAN, at Γ in one to three of its cells.", "known_error": "In our tests, mostly on vacancies, H and main-group guests in oxides and nitrides, a site's thermodynamic level in HSE06 moved by 0.05 eV in VASP at the same structures (root mean square), by 0.2 in a cell four times as large, and by 0.2 with 60% more starts, which moved a mean of six sites by 0.1. Most hardly moved, and a few by 1 eV or more. Those starts moved HSE06's vertical levels by 0.4 eV, and formation energies in both HSE06 and r²SCAN by 0.2, apart from two sites in Si₃N₄. Where we compared them, HSE06's gaps of such cells lay from about 1.5 eV under measured ones (SiO₂ and AlN) to about 1 over (Nb₂O₅), so whether a level near an edge is in a real film's gap isn't settled.", "check_against_measurements": "In HSE06, eleven vertical levels in amorphous oxides were 0.9 eV from measured absorption, photoemission and detrapping energies (root mean square), which misses our bar of 0.6, though an absorption also has the attraction that these leave out. The error in a change was 1.2 eV, against 2.1 for predicting none. HSE06's thermodynamic levels in two silicate glasses failed against redox potentials in melts: under 80% of pairs were in order, and changes were worse than predicting none. A melt compensates each charge and these cells don't, and the errors follow the defect's charge, by about 1 eV for each unit.", "definitions": "A level is the Fermi level at which two relaxed charges are equal in energy, whatever barrier lies between them. A vertical level keeps the atoms of its first charge, and has no attraction between electron and hole. Each method's edges are its own highest filled and lowest empty levels of the same cell with nothing added. They can be tail states, and they and the film's own traps can lie on the miscoordinated atoms that a fast quench leaves. U is the level at which a charge gains an electron less that at which it loses one. It is given only at sites where every carrier is on or beside the defect, and the spin on the As changes in both steps with no bond between anions made or broken, so its mean needn't be the difference of the mean levels. A carrier counts as spread if under about half of it lies in a sphere of 15 atoms' volume. So small a cell can't hold a shallow, hydrogen-like state. A state with no unpaired electron is spin-restricted. Each method has its own state of each charge, which is the lowest that it found, except that one with a spread carrier has to be 0.7 eV lower to count, and one with a carrier trapped elsewhere 0.5 eV. Charges that weren't tried can be lower, as the film itself can trap further carriers. A bond is any contact within 0.45 Å of the covalent radii's sum that no third atom bridges at over 80°. Formation energies have the Fermi level at the method's own valence edge, and exchange atoms with black As and Si. They leave out what the glass itself gained, where undoing the defect shows a gain. If the As held all the change, its formal valence would be the charge plus 4. An atom's spin or share is that in its Voronoi cell.", "charges_tried": ["+1", "0", "−1"], "site": "5 of 6", "place_angstrom": [6.12, 2.6, 1.15], "bonds_of_the_Si_that_was_there_in_r2scan": "O at 1.59, O at 1.64, O at 1.65, O at 1.70 Å", "the_host_cells_atoms_by_number_of_bonds_in_r2scan": {"La": {"7": 4, "8": 13, "9": 3}, "O": {"2": 2, "3": 37, "4": 31}, "Si": {"4": 20}}, "structure_before_relaxing_made_from_the_r2scan_host": {"lattice_angstrom": [[11.786, 0.058, 0.11], [0.051, 11.281, -0.24], [0.107, -0.241, 11.636]], "positions_angstrom": {"La1": [4.78, 4.21, 3.66], "La2": [4.64, 8.33, 8.77], "La3": [4.33, 10.48, 3.99], "La4": [0.31, 7.92, 4.21], "La5": [5.18, 3.74, 9.41], "La6": [7.48, 11.22, 8.01], "La7": [5.59, -0.11, 11.48], "La8": [0.71, 4.44, 2.29], "La9": [8.58, 6.7, 8.09], "La10": [9.68, 0.58, 11.57], "La11": [11.52, 8.8, 8.54], "La12": [2.45, 5.19, 6.98], "La13": [11.77, 4.0, 9.86], "La14": [10.41, 7.96, 0.88], "La15": [6.3, 6.34, 0.72], "La16": [2.99, 0.35, 8.51], "La17": [12.07, 11.17, 2.31], "La18": [8.87, 5.41, 3.88], "La19": [8.49, 3.2, 6.7], "La20": [7.99, 10.57, 2.6], "O21": [4.79, 10.36, 1.65], "O22": [6.49, 4.02, 1.76], "O23": [2.78, 7.4, 10.29], "O24": [6.23, 8.9, 3.96], "O25": [8.56, 5.87, 1.37], "O26": [8.06, 9.65, 6.59], "O27": [0.55, 6.13, 5.84], "O28": [2.44, 9.76, 0.33], "O29": [11.92, 0.78, 7.49], "O30": [6.97, 8.13, 9.32], "O31": [4.5, 5.45, 10.89], "O32": [4.48, 1.74, 5.13], "O33": [2.77, 1.44, 0.52], "O34": [9.53, 3.14, 4.54], "O35": [11.97, 8.89, 2.26], "O36": [10.41, 8.49, 6.34], "O37": [2.8, 3.29, 2.46], "O38": [3.59, 2.59, 7.53], "O39": [2.21, 9.66, 9.34], "O40": [0.2, 4.15, 7.41], "O41": [1.77, 1.69, 9.85], "O42": [11.02, 6.5, 8.27], "O43": [6.56, 6.21, 3.85], "O44": [0.2, 0.73, 0.2], "O45": [4.75, 5.94, 8.18], "O46": [3.5, 8.15, 1.96], "O47": [9.35, 1.18, 7.39], "O48": [9.44, 8.17, 9.94], "O49": [12.16, 8.43, 10.85], "O50": [7.64, 8.42, 0.37], "O51": [4.57, 5.13, 5.78], "O52": [6.71, 3.13, 4.75], "O53": [9.6, 1.11, 2.65], "O54": [2.24, 4.91, 9.64], "O55": [4.41, 5.82, 2.05], "O56": [9.76, 5.34, 6.28], "O57": [11.77, 2.39, 3.24], "O58": [9.77, 10.25, 0.97], "O59": [2.67, 7.62, 7.2], "O60": [8.24, 7.52, 5.2], "O61": [10.84, 5.45, 0.23], "O62": [4.05, 9.81, 6.74], "O63": [7.81, 10.37, 10.43], "O64": [10.66, 1.94, 9.59], "O65": [0.79, 3.28, 0.23], "O66": [5.9, 7.36, 6.23], "O67": [2.18, 6.11, 0.66], "O68": [10.77, 6.39, 3.15], "O69": [6.58, 1.52, 6.77], "O70": [6.47, 0.42, 4.32], "O71": [4.89, 1.89, 2.09], "O72": [7.13, 4.95, 10.31], "O73": [6.96, 5.07, 7.14], "O74": [2.68, 8.84, 4.7], "O75": [7.47, 2.58, 9.24], "O76": [2.68, 0.6, 3.01], "O77": [1.42, 9.88, 6.72], "O78": [2.5, 3.5, 5.28], "O79": [9.9, 3.74, 2.1], "O80": [10.26, 10.76, 8.91], "O81": [7.21, 1.38, 1.05], "O82": [5.1, -0.34, 9.29], "O83": [2.03, 6.26, 3.23], "O84": [5.51, 2.39, 11.3], "O85": [0.24, 10.82, 4.57], "O86": [9.04, 3.42, 11.34], "O87": [2.29, 0.83, 6.03], "O88": [9.29, 4.47, 8.9], "O89": [9.38, 9.58, 4.1], "O90": [4.91, 8.66, 11.22], "Si91": [6.63, 7.56, 4.73], "Si92": [2.94, 5.83, 10.77], "Si93": [0.93, 11.26, 5.9], "Si94": [3.02, 6.6, 2.03], "Si95": [10.56, 0.88, 8.4], "Si96": [10.17, 2.49, 3.23], "Si97": [5.58, 5.83, 6.78], "Si98": [6.15, 1.7, 5.23], "Si99": [3.16, 2.26, 5.98], "Si100": [2.76, 8.93, 6.3], "Si101": [3.22, 1.8, 2.07], "Si102": [3.91, 9.25, 0.87], "Si103": [1.92, 8.78, 10.65], "Si104": [1.44, 1.59, 11.42], "Si105": [9.08, 8.95, 5.56], "Si106": [8.24, 3.81, 9.94], "Si107": [8.0, 8.72, 10.49], "Si108": [11.24, 5.53, 6.93], "Si109": [9.53, 4.71, 0.82], "As110": [6.12, 2.6, 1.15]}}, "gap_in_hse06_ev": 5.53, "gap_in_r2scan_ev": 4.51, "levels": [{"charges": "+1/0", "above_valence_edge_in_hse06_ev": 2.81, "below_conduction_edge_in_hse06_ev": 2.72, "above_valence_edge_in_r2scan_ev": 2.11}, {"charges": "0/−1", "above_valence_edge_in_hse06_ev": 1.56, "below_conduction_edge_in_hse06_ev": 3.97, "above_valence_edge_in_r2scan_ev": 1.02}, {"charges": "+1/−1", "above_valence_edge_in_hse06_ev": 2.18, "below_conduction_edge_in_hse06_ev": 3.35, "above_valence_edge_in_r2scan_ev": 1.57}], "vertical_levels": [{"from_charge": "0", "to_charge": "+1", "above_valence_edge_in_hse06_ev": 0.14, "below_conduction_edge_in_hse06_ev": 5.39}, {"from_charge": "0", "to_charge": "−1", "above_valence_edge_in_hse06_ev": 3.56, "below_conduction_edge_in_hse06_ev": 1.97}, {"from_charge": "−1", "to_charge": "0", "above_valence_edge_in_hse06_ev": 0.01, "below_conduction_edge_in_hse06_ev": 5.52}], "u_by_charge_in_hse06_ev": {"0": -1.25}, "gained_by_the_glass_itself_in_hse06_ev": 0.67, "gained_by_the_glass_itself_in_r2scan_ev": 0.48, "states_in_hse06": [{"charge": "+1", "unpaired_electrons": 0, "lowest_of_the_charges_tried_at_fermi_levels": "below 2.18 eV", "formation_energy_in_r2scan_ev": 3.6, "correction_included_in_hse06_ev": 0.22, "bonds_of_the_added_As": "O at 1.65, O at 1.67, O at 1.67, O at 1.75 Å", "unpaired_electrons_tried_in_either_method": [0], "starts": {"HSE06": 1, "r²SCAN": 10}, "largest_force_ev_per_angstrom": 0.043, "relaxed_positions_of_atoms_that_moved_over_0.15_angstrom": {"La1": [4.86, 3.64, 3.62], "La2": [4.95, 7.83, 8.96], "La3": [4.17, 10.58, 3.92], "La4": [0.75, 7.91, 3.93], "La5": [5.16, 3.04, 9.17], "La7": [5.37, 0.13, 11.79], "La8": [0.87, 4.52, 2.04], "La9": [8.47, 6.96, 7.54], "La10": [9.46, 0.37, 11.7], "La11": [11.22, 9.26, 8.8], "La12": [2.56, 5.08, 6.84], "La13": [12.21, 3.64, 9.86], "La14": [10.28, 8.24, 0.94], "La15": [6.58, 6.47, 0.89], "La16": [2.97, -0.02, 8.88], "La17": [11.68, 11.4, 2.79], "La18": [9.35, 5.96, 3.98], "La19": [8.71, 3.37, 6.56], "La20": [7.85, 11.36, 3.17], "O21": [4.27, 10.16, 1.61], "O22": [6.8, 4.06, 2.05], "O23": [2.65, 7.03, 10.11], "O24": [6.25, 9.48, 3.51], "O25": [8.93, 6.12, 0.64], "O26": [9.37, 9.45, 7.03], "O27": [0.77, 6.28, 5.79], "O28": [2.12, 8.94, 0.46], "O29": [11.71, 0.22, 7.49], "O30": [7.21, 8.78, 8.7], "O31": [4.91, 5.72, 10.3], "O32": [4.41, 1.61, 5.41], "O33": [2.63, 1.13, 0.63], "O34": [9.35, 3.56, 4.32], "O35": [11.69, 9.22, 2.33], "O36": [10.33, 7.96, 5.03], "O37": [2.84, 3.14, 2.48], "O38": [3.35, 2.34, 7.74], "O39": [1.78, 9.46, 9.54], "O40": [0.44, 4.9, 7.86], "O41": [1.37, 1.25, 9.98], "O42": [10.83, 7.18, 7.93], "O43": [7.53, 7.23, 2.96], "O44": [-0.02, 0.39, 0.46], "O45": [6.04, 6.49, 7.45], "O46": [4.24, 7.63, 1.05], "O47": [9.16, 1.07, 6.98], "O48": [9.37, 8.82, 10.31], "O49": [11.91, 7.98, 10.79], "O50": [6.81, 8.26, -0.5], "O51": [4.8, 4.85, 5.71], "O52": [6.77, 2.19, 4.56], "O53": [9.53, 1.49, 2.56], "O54": [2.81, 4.42, 9.49], "O55": [4.77, 5.53, 2.23], "O56": [10.06, 5.37, 6.35], "O57": [11.67, 2.73, 3.31], "O58": [9.02, 10.32, 1.34], "O59": [3.2, 7.29, 7.22], "O60": [7.87, 8.35, 5.32], "O61": [11.43, 5.38, 0.08], "O62": [4.17, 9.63, 7.34], "O63": [7.44, 10.61, 10.47], "O64": [10.7, 2.59, 8.34], "O65": [0.69, 2.92, 0.33], "O66": [5.65, 7.18, 4.86], "O67": [2.79, 5.53, 0.43], "O68": [11.19, 6.41, 2.81], "O69": [6.38, 2.32, 7.19], "O70": [6.37, -0.02, 5.96], "O71": [4.66, 1.37, 2.44], "O72": [7.23, 4.08, 11.08], "O73": [7.46, 5.41, 5.68], "O74": [3.06, 8.85, 4.95], "O75": [7.81, 2.17, 9.5], "O76": [2.26, 0.56, 3.19], "O77": [1.58, 9.5, 6.93], "O78": [2.37, 3.22, 5.44], "O79": [9.93, 4.04, 1.85], "O80": [9.99, 11.42, 9.07], "O81": [7.31, 1.7, 0.83], "O82": [5.0, 0.8, 9.56], "O83": [2.33, 6.45, 2.78], "O84": [5.18, 2.66, 11.66], "O85": [0.48, 10.34, 4.7], "O86": [9.7, 3.58, 10.88], "O87": [2.26, 0.53, 6.27], "O88": [8.36, 4.69, 8.73], "O89": [9.39, 10.42, 4.43], "O90": [4.37, 9.38, 10.75], "Si91": [6.78, 8.09, 4.11], "Si92": [3.32, 5.57, 10.5], "Si93": [1.02, 10.8, 6.08], "Si94": [3.49, 6.32, 1.72], "Si95": [10.39, 1.06, 8.04], "Si96": [10.1, 2.91, 3.06], "Si97": [5.95, 5.96, 5.92], "Si98": [6.03, 1.53, 5.82], "Si99": [3.01, 2.01, 6.2], "Si100": [3.06, 8.74, 6.56], "Si101": [3.04, 1.57, 2.2], "Si102": [3.72, 9.11, 0.56], "Si103": [1.67, 8.28, 10.62], "Si104": [1.22, 1.18, 11.6], "Si105": [9.36, 9.17, 5.43], "Si106": [8.37, 3.6, 9.9], "Si107": [7.77, 9.02, 10.24], "Si108": [11.42, 5.98, 7.0], "Si109": [9.96, 4.91, 0.47], "As110": [6.59, 3.2, 0.67]}}, {"charge": "0", "unpaired_electrons": 1, "carriers": "on or beside the defect", "formation_energy_in_r2scan_ev": 5.71, "bonds_of_the_added_As": "O at 1.69, O at 1.72, O at 1.79, O at 2.09 Å", "atoms_with_most_spin": [{"atom": "As110", "spin": 0.39}, {"atom": "O81", "spin": 0.2, "from_the_added_atom_angstrom": 1.8, "bonds": "As at 1.79, La at 2.42, La at 2.52, La at 2.57 Å"}, {"atom": "O72", "spin": 0.18, "from_the_added_atom_angstrom": 2.1, "bonds": "Si at 1.65, As at 2.09, La at 2.45, La at 2.81 Å"}], "unpaired_electrons_tried_in_either_method": [1], "starts": {"HSE06": 1, "r²SCAN": 18}, "largest_force_ev_per_angstrom": 0.017, "relaxed_positions_of_atoms_that_moved_over_0.15_angstrom": {"La1": [4.98, 3.62, 3.52], "La2": [4.98, 7.84, 8.98], "La3": [4.14, 10.63, 3.94], "La4": [0.78, 7.91, 3.95], "La5": [5.23, 3.08, 9.3], "La7": [5.35, 0.16, 11.88], "La8": [0.89, 4.55, 2.04], "La9": [8.46, 7.01, 7.45], "La10": [9.41, 0.37, 11.76], "La11": [11.19, 9.29, 8.8], "La12": [2.57, 5.09, 6.86], "La13": [12.18, 3.64, 9.84], "La14": [10.3, 8.26, 0.96], "La15": [6.58, 6.4, 0.82], "La16": [3.02, 0.01, 8.93], "La17": [11.63, 11.39, 2.82], "La18": [9.33, 5.98, 3.91], "La19": [8.71, 3.4, 6.53], "La20": [7.83, 11.42, 3.18], "O21": [4.2, 10.15, 1.65], "O22": [6.9, 4.05, 2.02], "O23": [2.6, 7.05, 10.09], "O24": [6.24, 9.56, 3.5], "O25": [8.97, 6.17, 0.72], "O26": [9.41, 9.46, 7.0], "O27": [0.8, 6.31, 5.8], "O28": [2.1, 8.92, 0.46], "O29": [11.68, 0.2, 7.49], "O30": [7.22, 8.84, 8.66], "O31": [4.84, 5.73, 10.24], "O32": [4.38, 1.69, 5.43], "O33": [2.6, 1.18, 0.68], "O34": [9.36, 3.6, 4.28], "O35": [11.72, 9.22, 2.35], "O36": [10.32, 7.98, 4.98], "O38": [3.4, 2.33, 7.81], "O39": [1.75, 9.51, 9.57], "O40": [0.43, 4.93, 7.85], "O41": [1.37, 1.25, 10.01], "O42": [10.82, 7.2, 7.9], "O43": [7.52, 7.3, 2.91], "O44": [-0.05, 0.42, 0.49], "O45": [6.02, 6.52, 7.39], "O46": [4.25, 7.64, 1.02], "O47": [9.12, 1.09, 7.0], "O48": [9.35, 8.85, 10.33], "O49": [11.88, 8.01, 10.78], "O50": [6.78, 8.22, -0.58], "O51": [4.78, 4.88, 5.61], "O52": [6.78, 2.2, 4.61], "O53": [9.56, 1.51, 2.58], "O54": [2.74, 4.44, 9.5], "O55": [4.78, 5.53, 2.19], "O56": [10.07, 5.41, 6.28], "O57": [11.69, 2.76, 3.31], "O58": [9.11, 10.32, 1.39], "O59": [3.21, 7.3, 7.24], "O60": [7.87, 8.44, 5.28], "O61": [11.46, 5.43, 0.07], "O62": [4.16, 9.63, 7.38], "O63": [7.42, 10.61, 10.5], "O64": [10.73, 2.59, 8.29], "O65": [0.66, 2.95, 0.33], "O66": [5.66, 7.25, 4.82], "O67": [2.78, 5.55, 0.42], "O68": [11.22, 6.4, 2.83], "O69": [6.37, 2.38, 7.23], "O70": [6.29, 0.02, 6.03], "O71": [4.58, 1.34, 2.53], "O72": [7.17, 4.35, 10.87], "O73": [7.45, 5.45, 5.61], "O74": [3.06, 8.87, 4.99], "O75": [7.8, 2.29, 9.52], "O76": [2.19, 0.58, 3.23], "O77": [1.57, 9.49, 6.96], "O78": [2.24, 3.2, 5.57], "O79": [9.97, 4.03, 1.8], "O80": [9.96, 11.46, 9.08], "O81": [7.2, 1.39, 1.25], "O82": [5.07, 0.79, 9.58], "O83": [2.36, 6.48, 2.77], "O84": [5.46, 2.59, 11.69], "O85": [0.51, 10.34, 4.73], "O86": [9.69, 3.72, 10.81], "O87": [2.28, 0.52, 6.33], "O88": [8.44, 4.75, 8.59], "O89": [9.45, 10.48, 4.42], "O90": [4.35, 9.39, 10.76], "Si91": [6.78, 8.16, 4.07], "Si92": [3.25, 5.6, 10.48], "Si93": [1.03, 10.8, 6.12], "Si94": [3.5, 6.33, 1.7], "Si95": [10.36, 1.07, 8.04], "Si96": [10.13, 2.94, 3.04], "Si97": [5.93, 5.99, 5.86], "Si98": [6.0, 1.59, 5.87], "Si99": [2.99, 2.02, 6.28], "Si100": [3.06, 8.75, 6.59], "Si101": [2.98, 1.6, 2.27], "Si102": [3.7, 9.11, 0.56], "Si103": [1.64, 8.31, 10.62], "Si104": [1.2, 1.21, 11.62], "Si105": [9.37, 9.22, 5.4], "Si107": [7.75, 9.03, 10.22], "Si108": [11.42, 6.0, 6.98], "Si109": [9.99, 4.96, 0.45], "As110": [6.95, 3.06, 0.66]}}, {"charge": "−1", "unpaired_electrons": 0, "carriers": "on or beside the defect", "lowest_of_the_charges_tried_at_fermi_levels": "above 2.18 eV", "formation_energy_in_r2scan_ev": 6.73, "correction_included_in_hse06_ev": -0.02, "bonds_of_the_added_As": "O at 1.72, O at 1.78, O at 1.83 Å", "unpaired_electrons_tried_in_either_method": [0, 2], "starts": {"HSE06": 1, "r²SCAN": 30}, "largest_force_ev_per_angstrom": 0.014, "relaxed_positions_of_atoms_that_moved_over_0.15_angstrom": {"La1": [4.99, 3.63, 3.47], "La2": [5.0, 7.85, 8.99], "La3": [4.1, 10.66, 3.94], "La4": [0.79, 7.91, 3.96], "La5": [5.34, 3.16, 9.4], "La6": [7.37, 11.4, 8.06], "La7": [5.33, 0.2, 11.92], "La8": [0.86, 4.57, 2.02], "La9": [8.47, 7.04, 7.41], "La10": [9.37, 0.34, 11.81], "La11": [11.16, 9.3, 8.79], "La12": [2.57, 5.09, 6.89], "La13": [12.13, 3.66, 9.81], "La14": [10.31, 8.25, 0.97], "La15": [6.56, 6.32, 0.74], "La16": [3.05, 0.06, 8.96], "La17": [11.57, 11.37, 2.83], "La18": [9.28, 5.99, 3.86], "La19": [8.73, 3.41, 6.54], "La20": [7.81, 11.43, 3.27], "O21": [4.16, 10.16, 1.66], "O22": [6.91, 4.0, 2.07], "O23": [2.56, 7.11, 10.07], "O24": [6.2, 9.58, 3.5], "O25": [8.95, 6.17, 0.77], "O26": [9.43, 9.44, 6.98], "O27": [0.83, 6.34, 5.8], "O28": [2.09, 8.95, 0.45], "O29": [11.63, 0.17, 7.48], "O30": [7.22, 8.88, 8.65], "O31": [4.75, 5.74, 10.21], "O32": [4.35, 1.71, 5.44], "O33": [2.55, 1.22, 0.68], "O34": [9.35, 3.61, 4.26], "O35": [11.76, 9.21, 2.35], "O36": [10.31, 7.98, 4.94], "O38": [3.4, 2.36, 7.84], "O39": [1.71, 9.58, 9.58], "O40": [0.39, 4.91, 7.81], "O41": [1.34, 1.27, 10.0], "O42": [10.83, 7.22, 7.88], "O43": [7.48, 7.32, 2.88], "O44": [-0.08, 0.44, 0.49], "O45": [6.02, 6.51, 7.39], "O46": [4.24, 7.65, 0.99], "O47": [9.08, 1.09, 6.98], "O48": [9.33, 8.87, 10.35], "O49": [11.86, 8.05, 10.78], "O50": [6.75, 8.21, -0.62], "O51": [4.77, 4.9, 5.58], "O52": [6.75, 2.2, 4.62], "O53": [9.53, 1.53, 2.57], "O54": [2.62, 4.5, 9.48], "O55": [4.75, 5.51, 2.13], "O56": [10.09, 5.44, 6.2], "O57": [11.68, 2.75, 3.29], "O58": [9.2, 10.3, 1.45], "O59": [3.22, 7.31, 7.25], "O60": [7.87, 8.49, 5.23], "O61": [11.44, 5.49, 0.08], "O62": [4.15, 9.65, 7.43], "O63": [7.4, 10.62, 10.53], "O64": [10.73, 2.58, 8.23], "O65": [0.62, 2.98, 0.3], "O66": [5.65, 7.28, 4.83], "O67": [2.72, 5.59, 0.4], "O68": [11.22, 6.41, 2.83], "O69": [6.34, 2.43, 7.22], "O70": [6.26, 0.05, 6.06], "O71": [4.51, 1.37, 2.55], "O72": [7.14, 4.6, 10.6], "O73": [7.45, 5.48, 5.59], "O74": [3.08, 8.89, 5.01], "O75": [7.81, 2.44, 9.37], "O76": [2.13, 0.61, 3.23], "O77": [1.55, 9.48, 6.97], "O78": [2.19, 3.2, 5.61], "O79": [9.99, 4.04, 1.78], "O80": [9.91, 11.48, 9.09], "O81": [7.1, 1.21, 1.46], "O82": [5.13, 0.81, 9.58], "O83": [2.36, 6.51, 2.76], "O84": [5.66, 2.57, 11.7], "O85": [0.54, 10.34, 4.72], "O86": [9.68, 3.83, 10.75], "O87": [2.26, 0.53, 6.38], "O88": [8.63, 4.83, 8.48], "O89": [9.52, 10.51, 4.43], "O90": [4.33, 9.43, 10.76], "Si91": [6.76, 8.18, 4.04], "Si92": [3.17, 5.64, 10.46], "Si93": [1.02, 10.8, 6.13], "Si94": [3.48, 6.35, 1.67], "Si95": [10.32, 1.06, 8.02], "Si96": [10.13, 2.95, 3.03], "Si97": [5.92, 6.01, 5.85], "Si98": [5.96, 1.62, 5.89], "Si99": [2.98, 2.04, 6.32], "Si100": [3.05, 8.76, 6.61], "Si101": [2.91, 1.63, 2.28], "Si102": [3.69, 9.13, 0.56], "Si103": [1.62, 8.37, 10.61], "Si104": [1.15, 1.23, 11.61], "Si105": [9.39, 9.23, 5.38], "Si106": [8.34, 3.92, 9.78], "Si107": [7.73, 9.04, 10.22], "Si108": [11.42, 6.02, 6.94], "Si109": [9.97, 4.99, 0.44], "As110": [7.18, 2.91, 0.77]}}]}